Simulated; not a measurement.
{"property": "local vibrational modes of a defect", "host": "bulk 2H-WSe₂", "formula": "WSe2", "defect": "Cl on a site of Se paired with an interstitial H", "symbol": "Cl_Se–H_i", "charge": "0", "space_group_of_the_host": "P6_3/mmc", "series": ["Local modes of an interstitial H paired with another defect, in bulk 2H-WSe₂", "Local modes of Cl_Se–H_i in bulk 2H-WSe₂, by charge", "Local modes of Cl_Se–H_i(0) across hosts"], "method": "Every value is calculated by DFT, and not measured, in the plane-wave PAW program VASP 6.6.1, and is in the meta-GGA r²SCAN unless it's under another method's name. The cell has 72 sites, on the measured lattice (Schutte et al., Journal of Solid State Chemistry, 1987, doi:10.1016/0022-4596(87)90057-0), with one mean-value k-point, a cutoff of 500 eV and the PAW files Cl_GW, H_GW, Se_GW and W_sv_GW. Each run began with a rough one in PBEsol. The form and spin that it starts from were the lowest at this charge in HSE06, in a search of many sites, shapes and spins in our DFT code, on an earlier build, in which this charge is stable for some Fermi levels. That leaves out states whose carrier spreads into the host's bands. Such a search misses a lower form in about 4% of cases. r²SCAN relaxed that start, and moved each light atom (H#2 and Cl#1) by ±0.02 Å along three axes. The other force constants began as the perfect supercell's in r²SCAN, with guessed springs for new bonds. Those that a local mode needs were then calculated, by further moves along it, until at least 95% of it lay along calculated moves. That analysis is by our own code. To compare methods, the screened hybrid HSE06 and the GGAs PBEsol and RPBE were each set to relax the defect in that cell, and to move it there along the highest of those modes, up to three (only the highest of a degenerate set), allowing for a small change in their shape. All keep that one lattice. Each method's own would change its values. A stretch's anharmonic levels solve Schrödinger's equation on r²SCAN's curve along that mode alone. That leaves out its coupling to bends, rotation and the neighbours' own motion, which matters most for H between two atoms or in a strong hydrogen bond. There is no dispersion term, spin–orbit coupling, temperature or zero-point expansion of the lattice.", "lab_check": "For modes of H, r²SCAN passed a check against 43 measured lines, mostly stretches, in Si, Ge, III–V and II–VI compounds and oxides. Taking the anharmonic fundamental where one is given, it was 3.3% off on average and 12% at worst, and its changes between defects in one host were 15% off, with the right sign in all 61 that were over 3%. Ten of those stretches have only a harmonic value, which was 5% too high on average. With the same anharmonic shifts, HSE06 was about 4% off (mostly too high), PBEsol 6% (mostly too low) and RPBE 3%. For modes of heavier atoms, r²SCAN passed a check against 45 measured lines in semiconductors, with none in an oxide. It found no mode for one. Its harmonic values of the rest were 2.0% off on average and 9% at worst, and its changes between defects in one host were 8% off, with the right sign in 269 of the 270 that were over 3%. HSE06 was about 2% off, and PBEsol and RPBE 3 to 4% too low. Over both H and heavier atoms, 45 isotope shifts were 4.6% off. Most of the measured lines were read in abstracts, reviews and tables, and no mode in a gap of the host's bands was among them.", "known_error": "In 95 defects in oxides, nitrides and other crystals with wide gaps, a cell of about twice this size changed local modes by 0.5% on average and 2.6% at most, but for one that relaxed otherwise. A 2×2×2 k-mesh changed those of about 120 defects by 0.2% on average and 3% at most. Harder PAW files at 950 eV changed 115 defects' modes by 0.5% on average and 7% at most. Moving every atom changed three defects' by at most 0.2%. A mode near a band's edge can count as local in one cell and not in another, and one can be missed if it's weakly localised, above all in a gap, or if it lies mostly on a displaced neighbour. Under 1,000 cm⁻¹ HSE06's values, which come from its forces, are now and then rough. ", "definitions": "A local mode here lies outside the perfect crystal's phonon bands (over 1% above their top, or in a gap and 2.5% clear of them), and has at least 30% of its kinetic energy on the light atoms and their neighbours. The defect's other atoms may have modes of their own, which are given apart, and only where they were calculated and lie over 2% above the bands. The point group is that of the atoms within about 3 Å of the defect, to 0.05 Å. Modes that it makes degenerate are given as one, at their mean, since the cell's shape and its k-points can split them, and can lower the point group too. Wavenumbers are harmonic unless they're called anharmonic, and are for each element's commonest isotope. Whether a mode shows in infrared absorption or Raman scattering isn't calculated. A light atom's force constants and own wavenumbers are with every other atom held, along its three principal axes, and aren't lines of a spectrum. Its quartiles are those of the wavenumbers among which its kinetic energy along that axis is shared once all atoms move. Inside the host's bands these are rough, since they rest mostly on the perfect crystal's force constants, and are no sharp lines. A small v is a vacancy.", "structure_in_r²SCAN": {"shape": "One Cl lies 0.64 Å from a 3-fold site of Se, with 1 H at 1.91 Å, 2 W at 2.54 Å and 2 Se at 2.92 Å. One H lies between the sites, with 1 W at 1.62 Å and 1 Cl at 1.91 Å. Those two atoms are 1.91 Å apart.", "point_group": "Cs", "atoms_Å": {"Cl#1": "0.000 0.000 0.000", "H#2": "1.443 0.838 -0.923", "W#3": "2.357 1.359 -2.149", "W#4": "-1.183 1.196 -1.902", "W#5": "0.449 -1.624 -1.906", "Se#6": "-2.896 0.266 -0.309", "Se#7": "-1.214 -2.643 -0.313"}, "largest_force_left_eV/Å": 0.005}, "electrons_in_r²SCAN": {"net_spin_μB": 0, "least_gap_within_one_spin_at_the_k_point_eV": 1.66, "energies_of_other_net_spins_above_it_unrelaxed_eV": {"2 μB": 1.61}}, "top_of_the_host's_phonon_bands_in_r²SCAN": "313 cm⁻¹, from the force constants of a perfect cell of 120 sites. Those lack the long-range field of the longest longitudinal optical waves, which may lie higher, or in a gap. Without that field a gap among the optical bands can also close, and a mode in it then isn't listed.", "local_modes": [{"r²SCAN_wavenumber_cm⁻¹": 2369, "degeneracy": 1, "lies": "657% above the host's phonon bands", "motion": "It mainly stretches W#3–H#2.", "shares_of_its_kinetic_energy": {"H#2": 0.99}, "moves_for_a_longest_of_1": {"H#2": "-0.61 -0.35 0.71"}, "changes_of_bonds_with_those_moves": {"H#2–W#3": 1.0, "Cl#1–H#2": -0.96}, "direction_of_H#2's_move": "45° from the c axis", "isotopes_in_r²SCAN": [{"change": "D in place of H at H#2", "wavenumber_cm⁻¹": 1680, "shift_cm⁻¹": -689.0, "ratio_of_H's_to_D's": 1.41}], "anharmonic_in_r²SCAN": {"fundamental_cm⁻¹": 2294, "change_from_the_harmonic_%": -3.2, "first_overtone_cm⁻¹": 4508, "fundamental_with_D_cm⁻¹": 1643, "ratio_of_H's_to_D's": 1.396, "change_in_W#3–H#2_in_Å_and_energy_in_eV": ["-0.302 1.474", "-0.151 0.295", "0.000 0.000", "0.151 0.192", "0.302 0.621", "0.454 1.127"]}, "by_method_cm⁻¹": {"r²SCAN": 2369, "HSE06": 2394, "PBEsol": 2257, "RPBE": 2299}, "methods'_range_as_%_of_their_mean": 5.9}, {"r²SCAN_wavenumber_cm⁻¹": 781, "degeneracy": 1, "lies": "149% above the host's phonon bands", "motion": "H#2 moves across its bonds to W#3 and Cl#1: a bend, or wag.", "shares_of_its_kinetic_energy": {"H#2": 0.98}, "moves_for_a_longest_of_1": {"H#2": "0.59 0.40 0.70"}, "changes_of_bonds_with_those_moves": {"Cl#1–H#2": 0.3}, "direction_of_H#2's_move": "45° from the c axis", "isotopes_in_r²SCAN": [{"change": "D in place of H at H#2", "wavenumber_cm⁻¹": 559, "shift_cm⁻¹": -222.2, "ratio_of_H's_to_D's": 1.398}], "by_method_cm⁻¹": {"r²SCAN": 781, "HSE06": 787, "PBEsol": 741, "RPBE": 727}, "methods'_range_as_%_of_their_mean": 7.9}, {"r²SCAN_wavenumber_cm⁻¹": 657, "degeneracy": 1, "lies": "110% above the host's phonon bands", "motion": "H#2 moves across its bonds to W#3 and Cl#1: a bend, or wag.", "shares_of_its_kinetic_energy": {"H#2": 0.96, "W#3": 0.03}, "moves_for_a_longest_of_1": {"H#2": "0.53 -0.85 0.04"}, "direction_of_H#2's_move": "88° from the c axis", "isotopes_in_r²SCAN": [{"change": "D in place of H at H#2", "wavenumber_cm⁻¹": 475, "shift_cm⁻¹": -182.5, "ratio_of_H's_to_D's": 1.384}], "by_method_cm⁻¹": {"r²SCAN": 657, "HSE06": 684, "PBEsol": 605, "RPBE": 595}, "methods'_range_as_%_of_their_mean": 13.9}], "light_atoms_in_r²SCAN": [{"atom": "H#2", "neighbours_Å": {"W#3": 1.615, "Cl#1": 1.907}, "angle_between_them_°": 160, "principal_axes": [{"axis": "-0.61 -0.35 0.71", "force_constant_eV/Å²": 20.7, "own_wavenumber_cm⁻¹": 2363, "quartiles_cm⁻¹": [2370, 2370, 2370]}, {"axis": "-0.59 -0.40 -0.70", "force_constant_eV/Å²": 2.22, "own_wavenumber_cm⁻¹": 773, "quartiles_cm⁻¹": [780, 780, 780]}, {"axis": "-0.53 0.85 -0.04", "force_constant_eV/Å²": 1.54, "own_wavenumber_cm⁻¹": 646, "quartiles_cm⁻¹": [660, 660, 660]}], "harmonic_zero_point_energy_saved_by_D_meV": 68}, {"atom": "Cl#1", "neighbours_Å": {"H#2": 1.907, "W#4": 2.539, "W#5": 2.544, "Se#6": 2.924, "Se#7": 2.925}, "principal_axes": [{"axis": "-0.82 -0.47 0.32", "force_constant_eV/Å²": 9.37, "own_wavenumber_cm⁻¹": 270, "quartiles_cm⁻¹": [230, 290, 290]}, {"axis": "-0.52 0.85 -0.10", "force_constant_eV/Å²": 7.44, "own_wavenumber_cm⁻¹": 241, "quartiles_cm⁻¹": [210, 250, 260]}, {"axis": "0.23 0.25 0.94", "force_constant_eV/Å²": 7.17, "own_wavenumber_cm⁻¹": 236, "quartiles_cm⁻¹": [210, 240, 250]}]}], "bonds_by_method_Å": {"H#2–W#3": {"r²SCAN": 1.615, "HSE06": 1.614, "PBEsol": 1.638, "RPBE": 1.631}, "Cl#1–H#2": {"r²SCAN": 1.907, "HSE06": 1.916, "PBEsol": 1.907, "RPBE": 1.908}}, "host_crystal": {"primitive_cell_Å": ["3.2820 0.0000 0.0000", "-1.6410 2.8423 0.0000", "0.0000 0.0000 12.9600"], "supercell_matrices": {"72 sites": [[-2, 2, 0], [-4, -2, 0], [1, 0, 1]]}}, "run_times": ["r²SCAN relaxation, force constants and local modes, in VASP, in the small cell (73 atoms): 2,298 s on 32 vCPUs (AMD EPYC).", "HSE06 relaxation and displacements, in VASP, in the small cell (73 atoms): 6,206 s on 32 vCPUs (AMD EPYC).", "PBEsol relaxation and displacements, in VASP, in the small cell (73 atoms): 497 s on 16 vCPUs (Intel Xeon).", "RPBE relaxation and displacements, in VASP, in the small cell (73 atoms): 702 s on 16 vCPUs (AMD EPYC).", "r²SCAN single point at another spin, in VASP, in the small cell (73 atoms): 130 s on 32 vCPUs (AMD EPYC)."]}